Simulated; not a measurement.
{"formula": "Ag2SnGeS4", "space_group": "Ama2", "property": "Mössbauer parameters", "of": {"nucleus": "119Sn"}, "method": {"name": "r²SCAN", "program": "dft", "known_error": "In our tests its isomer shifts missed 27 measured ones by 0.12 mm/s on average, and its splittings were typically a quarter off, and too large for tin(II)."}, "notes": ["The parameters are for atoms at rest. Velocities are for the γ ray of 23.87 keV. The splitting has the sign of eQVzz, for the excited level's tabulated quadrupole moment Q of −132 mb (Stone, IAEA, INDC(NDS)-0833, 2021).", "The isomer shift is against CaSnO₃ or SnO₂, from the density at the nucleus by a straight line that is fitted to the measured shifts of 27 sites. How well it ranks similar crystals hasn't been tested.", "Spin–orbit coupling is left out, which can move the gradients at and beside Sn. In our tests it moved some heavy elements' by next to nothing, and Bi's in Bi₂Se₃ by over half.", "The remaining notes are on the crystal's structure and ground state.", "r²SCAN puts Cu's and Ag's filled d levels too high, so such a compound's gap is typically 0.6 to 1.1 eV too narrow, and can close."], "values": {"sites": {"Sn": {"isomer_shift_mm_per_s": 3.72, "quadrupole_splitting_mm_per_s": -0.49, "Vzz_1e21_V_per_m2": 5.65, "asymmetry": 0.57, "Vzz_axis": "at 43° to its shortest bond (to S)"}}}, "structure": {"cell": {"a": 10.062, "b": 10.316, "c": 7.076}, "sites": [["Ag", "8c", 0.0923, 0.1215, 0], ["Sn", "4a", 0, 0, 0.4885], ["Ge", "4b", 0.25, 0.3051, 0.4172], ["S", "4b", 0.25, 0.1204, 0.5774], ["S", "4b", 0.25, 0.4626, 0.6288], ["S", "8c", 0.0644, 0.312, 0.2408]], "relaxed_in": "r²SCAN", "starting_structure": "a calculated one from the Open Quantum Materials Database"}, "ground_state": {"method": "r²SCAN", "program": "dft", "energy_above_hull_meV_per_atom": 15, "magnetic_order": "none"}, "notes_on_the_results": {"notes": ["By Löwdin's projections, Sn's valence shell holds 1.88 s and 1.61 p electrons, of which the p orbital along the axis of Vzz holds 0.47 electrons, and the two across it 0.57 each on average. These counts move charge from anions to cations, so they compare only between sites with like neighbours, and to about 0.03 electron. In our tests an imbalance of under 0.2 electron followed the gradient poorly. In a few test crystals an s electron was worth about +3.6 mm/s of shift, and a p electron −0.4."]}, "run_times": {"this_property": ["r²SCAN single point with electric field gradients (16 atoms, 108 k-points): 29 s on 4 vCPUs (AMD EPYC).", "r²SCAN single point (16 atoms, 108 k-points): 47 s on 4 vCPUs (AMD EPYC).", "Together these used 5.1 vCPU-minutes."]}}